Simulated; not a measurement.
{"formula": "Ba4Si3Br2", "space_group": "P2_1/c", "property": "spin–orbit splittings at the band edges", "method": {"name": "r²SCAN with spin–orbit coupling", "program": "dft", "known_error": "In our tests on 11 semiconductors with no atom heavier than tellurium, r²SCAN's split-off energies were typically 5% under the measured ones (in Carrier and Wei, arXiv:cond-mat/0403409), while its gaps are usually too narrow, and its spin splittings have had only one test against measurement (Sakano et al., arXiv:1205.3005)."}, "notes": ["The bands, and so the gap, were made self-consistent with spin–orbit coupling, with no atom moved.", "The crystal has an inversion, which with time reversal keeps every level twofold, so no band's spins are split.", "Coordinates of k are in the reciprocal axes of the conventional cell."], "caution": "The crystal's structure or ground state is in some doubt; see the notes after the results.", "structure": {"cell": {"a": 15.03, "b": 8.83, "c": 8.817, "beta": 101.93}, "sites": [["Ba", "4e", 0.044, 0.2114, 0.0215], ["Ba", "4e", 0.1478, 0.558, 0.8734], ["Ba", "4e", 0.332, 0.6634, 0.2654], ["Ba", "4e", 0.3504, 0.1768, 0.1195], ["Si", "4e", 0.0884, 0.5631, 0.2409], ["Si", "4e", 0.1868, 0.5678, 0.4933], ["Si", "4e", 0.1999, 0.1321, 0.8042], ["Br", "4e", 0.3676, 0.9939, 0.4488], ["Br", "4e", 0.4925, 0.6394, 0.6335]], "relaxed_in": "r²SCAN+rVV10", "starting_structure": "a measured one from the Crystallography Open Database"}, "values": {"r²SCAN_gap_without_the_coupling_eV": 0.45, "r²SCAN_gap_with_the_coupling_eV": 0.45, "valence_top_at": "near k = (0.58, 0, −0.33)", "conduction_bottom_at": "zone-boundary point k = (0, 0.5, 0.5)", "valence_spin_splitting_meV": 0, "valence_spin_splitting_coefficient_α_eV_Å": 0, "conduction_spin_splitting_meV": 0, "conduction_spin_splitting_coefficient_α_eV_Å": 0}, "ground_state": {"method": "r²SCAN+rVV10", "program": "dft", "energy_above_hull_meV_per_atom": 0, "magnetic_order": "none"}, "notes_on_the_results": {"notes": ["Without the coupling, neither edge is a threefold level that lies clear of the other bands, so no split-off energy is given.", "The remaining notes are on the crystal's structure and ground state.", "In r²SCAN+rVV10, a gap as narrow as this crystal's is often half the real one, or less."]}, "run_times": {"this_property": ["r²SCAN single point, 2 runs (36 atoms): 10 s (12 k-points) and 18 s (36 k-points) on 16 vCPUs (AMD EPYC).", "r²SCAN single point with band energies, 3 runs (36 atoms, 24 k-points): from 19 s (bands at 15 k-points) to 57 s (bands at 75 k-points) on 16 vCPUs (AMD EPYC), summing to 1.9 min.", "r²SCAN+SOC single point with band energies (36 atoms, 18 k-points, with a search for the band edges over many further k-points): 92 s on 16 vCPUs (AMD EPYC).", "Together these used 63 vCPU-minutes."]}}